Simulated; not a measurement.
{"formula": "Sr6Pd2PtN", "space_group": "P2_1/c", "property": "relaxed structure and formation energy", "method": {"name": "r²SCAN", "program": "our DFT code", "known_error": "On alloys and other crystals with few anions or none in our tests, it missed measured formation enthalpies by 0.05 eV per atom and volumes by 1.5% on average. Its competing phases and elements may have used any of our builds. Put on one zero, their energies agreed within 0.13 meV per atom in nine of ten, but about one magnetic run in fifty ended in another state."}, "notes": ["A learned potential took the relaxation's first steps, and DFT finished it. No distortion of lower symmetry was looked for, except any that an order of spins or orbitals brings, so the crystal may be unstable against one.", "The values with spin–orbit coupling rest on a further run, with no atom moved. All the others leave it out. In our tests on six compounds, our DFT code and VASP differed by 0.01 eV per atom on average in the coupling's effect on the formation energy.", "The hull is built from a list of measured and predicted phases of these elements, in the same method. Most of those were relaxed by a learned potential and then loosely by DFT, which in a few left the potential's cell as it was.", "In our tests the cohesive energies of 22 transition metals missed by 0.4 eV per atom on average, and a compound carries its elements' errors in proportion.", "The states at the Fermi level are averaged over about 0.1 eV.", "A label such as Sr1 counts that element's sites, in the structure's order.", "The formation energy is relative to fcc Sr (ferromagnetic in r²SCAN, unlike the real metal; the moments lower that metal by about 8 meV per Sr atom), fcc Pd (ferromagnetic in r²SCAN, unlike the real metal; the moments lower that metal by about 10 meV per Pd atom), fcc Pt and N₂ molecules.", "Our list of phases has no other structure of this formula, so none was compared."], "values": {"formation_energy_eV_per_atom": -0.575, "energy_above_hull_meV_per_atom": 87, "cohesive_energy_eV_per_atom": 3.52, "band_gap_eV": 0.0, "states_at_fermi_level_per_eV_per_atom": 0.62, "unenhanced_sommerfeld_coefficient_mJ_per_K2_per_mol_of_atoms": 1.46, "density_g_per_cm3": 5.32, "volume_Å3_per_atom": 29.55, "magnetic_order": "none", "formation_energy_with_spin_orbit_eV_per_atom": -0.556, "band_gap_with_spin_orbit_eV": 0.0, "states_at_fermi_level_with_spin_orbit_per_eV_per_atom": 0.61, "dimensions_of_bonding": 3, "is_polar": false, "nearest_neighbours_Å": {"Sr–N": 2.6, "Sr–Pt": 2.98, "Sr–Pd": 3.07}, "neighbours": {"Sr1": "1 N at 2.62 Å, 1 Pt at 3.03 Å and 3 Pd (1 at 3.09, 1 at 3.34 and 1 at 3.61 Å)", "Sr2": "1 N at 2.69 Å, 1 Pt at 2.98 Å, 3 Pd (1 at 3.21, 1 at 3.31 and 1 at 3.76 Å) and 4 Sr (1 at 3.69, 1 at 3.72 and 2 at 3.79 Å)", "Sr3": "1 N at 2.60 Å, 1 Pt at 2.99 Å and 2 Pd at 3.07 and 3.14 Å", "Pd": "8 Sr at 3.07 to 3.76 Å", "Pt": "6 Sr (2 at 2.98, 2 at 2.99 and 2 at 3.03 Å) [octahedron, angles 86 to 94°]", "N": "6 Sr (2 at 2.60, 2 at 2.62 and 2 at 2.69 Å) [NSr₆ octahedron]"}, "shortest_distances_of_other_pairs_Å": {"Sr–Sr": 3.66}, "lowest_mixture_of_other_formulas": [{"formula": "Sr2N", "space_group": "R-3m", "share_of_atoms": 0.3, "formation_energy_eV_per_atom": -0.683, "structure_is_from": "the Materials Project"}, {"formula": "Sr3Pd2", "space_group": "R-3", "share_of_atoms": 0.25, "formation_energy_eV_per_atom": -0.538, "structure_is_by_analogy": true}, {"formula": "Sr3Pt2", "space_group": "R-3", "share_of_atoms": 0.25, "formation_energy_eV_per_atom": -0.808, "structure_is_from": "the Materials Project"}, {"formula": "SrPd", "space_group": "Cmcm", "share_of_atoms": 0.2, "formation_energy_eV_per_atom": -0.606, "structure_is_from": "the Materials Project"}], "energy_above_that_mixture_meV_per_atom": 87}, "structure": {"cell": {"a": 7.173, "b": 7.868, "c": 12.569, "beta": 123.58}, "sites": [["Sr", "4e", 0.1407, 0.1684, 0.4414], ["Sr", "4e", 0.2748, 0.7042, 0.4359], ["Sr", "4e", 0.3941, 0.0447, 0.2679], ["Pd", "4e", 0.2084, 0.0955, 0.7446], ["Pt", "2a", 0, 0, 0], ["N", "2d", 0.5, 0, 0.5]], "relaxed_in": "r²SCAN", "before_relaxation": {"source": "a calculated one from the Alexandria database", "space_group": "P2_1/c", "cell": {"a": 7.217, "b": 7.926, "c": 12.658, "beta": 123.41}, "sites": [["Sr", "4e", 0.1407, 0.1679, 0.4416], ["Sr", "4e", 0.2751, 0.7036, 0.4359], ["Sr", "4e", 0.3944, 0.0429, 0.2677], ["Pd", "4e", 0.2079, 0.0969, 0.7451], ["Pt", "2a", 0, 0, 0], ["N", "2d", 0.5, 0, 0.5]]}}, "notes_on_the_results": {"notes": ["No lower state came from starting with parallel spins."]}, "run_times": {"relaxation_and_ground_state": ["The learned potential PET-MAD, first guess at the structure, which DFT may not use (20 atoms): 15 s on 4 vCPUs (AMD EPYC).", "Our DFT code, r²SCAN single point, 5 runs (20 atoms): from 8 s (60 k-points, light settings) to 39 s (160 k-points) on 16 vCPUs, summing to 2.2 min.", "Our DFT code, r²SCAN relaxation (20 atoms, 72 k-points, 4 steps): 36 s on 16 vCPUs (Intel Xeon).", "Our DFT code, r²SCAN single point with band energies (20 atoms, 90 k-points, bands at 144 k-points): 40 s on 16 vCPUs (Intel Xeon).", "Our DFT code, r²SCAN single point with density of states (20 atoms, 36 k-points, 288-point k-mesh for the density of states): 27 s on 16 vCPUs (Intel Xeon).", "Our DFT code, r²SCAN+SOC single point with density of states (20 atoms, 36 k-points, 288-point k-mesh for the density of states): 2.5 min on 16 vCPUs (Intel Xeon).", "Together these used 1.7 vCPU-hours."]}}